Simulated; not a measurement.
{"formula": "HfCoSn", "space_group": "P-62m", "property": "altermagnetism and spin splitting", "method": {"name": "r²SCAN", "program": "dft", "known_error": "Its classing of a given order agreed with a second analysis for all 137 antiferromagnets in our tests, and r²SCAN overstated the largest splitting by 40% in the one metal that we set against photoemission (Yang et al., arXiv:2405.12575)."}, "notes": ["These values belong to the calculated collinear order, which may well not be the real one, and another order would have others.", "A mean splitting is over a k-mesh with points where symmetry allows no splitting, which in our tests made it typically 5% too low, and can hide most of a small one.", "The remaining notes are on the crystal's structure and ground state.", "r²SCAN puts the magnetic metals Cr, Fe and Co too low in energy beside many of their compounds, so one that has been made can seem unstable, most of all where that element is among its competing phases.", "r²SCAN can give a metal moments that are too large, or that the real one lacks, and can choose the wrong order."], "structure": {"cell": {"a": 7.108, "c": 3.544}, "sites": [["Hf", "3f", 0.3943, 0, 0], ["Co", "1a", 0, 0, 0], ["Co", "2d", "1/3", "2/3", 0.5], ["Sn", "3g", 0.7349, 0, 0.5]], "relaxed_in": "r²SCAN", "starting_structure": "a calculated one from the Materials Project"}, "values": {"is_altermagnet": true, "largest_spin_moment_within_a_sphere_μB": 1.24, "wave_type": "i", "mean_splitting_in_the_top_1_eV_of_filled_states_eV": 0.008, "mean_splitting_in_the_bottom_1_eV_of_empty_states_eV": 0.013, "largest_splitting_in_those_filled_states_eV": 0.082, "largest_spin_polarisation_of_a_current_percent": 0, "is_clearly_below_other_sorts_of_order": null, "best_other_order_less_best_altermagnet_meV_per_magnetic_atom": 26}, "ground_state": {"method": "r²SCAN", "program": "dft", "energy_above_hull_meV_per_atom": 13, "magnetic_order": "antiferromagnetic"}, "notes_on_the_results": {"notes": ["In the calculated order, spins are parallel out to 3.54 Å, and opposed in all of the Co2–Co2 pairs at 4.10 Å and in all at 5.42 Å. An element's sites are numbered as they come in the structure. The real crystal's pattern can be another.", "It is an altermagnet, of i-wave type. No translation or inversion takes one spin's atoms to the other's, but a twofold rotation does. So the two spins' bands are split, with a sign that changes across six surfaces through Γ. Of the orders that were searched, the best that isn't an altermagnet lies 48 meV per magnetic atom higher. That compares the best order of each sort on the structure and k-points of the search's rougher runs, and so leaves out what each gains by relaxing. An order that alternates from cell to cell is no altermagnet. For each of the 3 distinct ways to double the cell, the one that is most like this order was also run, with no atom moved from this order's own relaxed structure. The lowest of those, which alternates across the (100) planes, lies 26 meV per magnetic atom higher. The energy that is given for the best other order counts the lowest of the doubled cells too.", "The splittings leave out spin–orbit coupling, and are between each band and the same band of the other spin at its k-point. The largest splitting found in the top 1 eV of the filled states is 0.082 eV, between −0.99 and −0.91 eV from the Fermi level, at a point near k = (0.3, 0.1, 0.42). Bands are paired in order of energy, which understates a splitting where they cross. By its symmetry, a current is unpolarised in every direction. Here k is in the reciprocal axes of the conventional cell.", "The remaining notes are on the crystal's structure and ground state.", "The crystal's relaxation began in space group P-62c with 18 atoms in the primitive cell, and ended within 0.03 Å of the higher symmetry of space group P-62m."]}, "run_times": {"this_property": ["r²SCAN single point (9 atoms, 432 k-points, spin-polarised): 57 s on 4 vCPUs (AMD EPYC).", "r²SCAN single point, 5 runs (18 atoms, spin-polarised): from 43 s (6×6×6 k-mesh) to 82 s (216 k-points) on 16 vCPUs (AMD EPYC), summing to 5.3 min.", "Together these used 89 vCPU-minutes."]}}